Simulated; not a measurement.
{"formula": "BaHCl", "space_group": "P4/nmm", "property": "orbital make-up of the electronic states", "method": {"name": "r²SCAN, with Löwdin's projections of the states", "program": "our DFT code", "known_error": "In our tests on 61 crystals, our DFT code and VASP agreed within 0.05 eV on a centre and 1 point on a share nine times in ten, but another choice of orbitals often changes a share by 10 to 60% of itself, and typically moves a centre by 0.1 eV, or by 0.3 for an early metal's d and 0.7 for a metal's p."}, "notes": ["Our DFT code projects the states on free atoms' orbitals, made orthogonal by Löwdin's method, and our own script averages over energy, so counts and shares are approximate.", "A shell's centre is the mean energy of the middle 80% of its filled states, over all its element's atoms, and its marks are the means around their 10% and 90% points. Its count includes its share of the bonds, so a formally empty shell has one too.", "Energies are from the valence-band top, and states are counted down to −12 eV, or −17 for Ba 5p and Cl 3p. A shell may have gaps between its marks, so its centre is a mean and needn't be a level. Weight in a distant band can pull a mark far out, and the centre too.", "The shares of the highest filled and the lowest empty state are means over any states that are degenerate with them. Those within 0.3 eV can differ, since a flatter band nearby can outweigh that state.", "The rest of the states lies in shells that aren't named, such as most elements' outer s, or in no orbital, as between the atoms. Most metals' empty p shells aren't projected on, so their neighbours' counts and shares take in part of that weight.", "The empty d shell of Ba is projected on for the shares, and not for the counts.", "The d shell of Ba is wide enough to take in part of the neighbours' states, so its weight in the filled states can be too high.", "These states are calculated without spin–orbit coupling, which would split Ba 5p.", "The remaining notes are on the crystal's structure and ground state.", "The gap in r²SCAN is typically 20 to 30% too narrow, by our tests."], "values": {"filled_shells": {"Ba 5p": {"electrons_per_atom": 6.0, "centre_eV": -11.24, "lower_mark_eV": -11.5, "upper_mark_eV": -11.0}, "H 1s": {"electrons_per_atom": 1.7, "centre_eV": -0.32, "lower_mark_eV": -2.1, "upper_mark_eV": -0.2}, "Cl 3p": {"electrons_per_atom": 5.8, "centre_eV": -2.45, "lower_mark_eV": -3.0, "upper_mark_eV": -2.0}}, "shares_within_0.3_eV_of_the_valence_band_top_percent": {"H 1s": 57, "Ba 5d": 22, "Cl 3p": 13, "the rest": 9}, "shares_within_0.3_eV_of_the_conduction_band_bottom_percent": {"Ba 5d": 94, "Cl 3p": 1, "the rest": 5}, "shares_of_the_highest_filled_state_percent": {"H 1s": 46, "Cl 3p": 35, "Ba 5d": 1, "the rest": 18}, "shares_of_the_lowest_empty_state_percent": {"Ba 5d": 95, "the rest": 5}}, "structure": {"origin_choice": 2, "cell": {"a": 4.401, "c": 7.233}, "sites": [["Ba", "2c", 0.25, 0.25, 0.2075], ["H", "2a", 0.75, 0.25, 0], ["Cl", "2c", 0.25, 0.25, 0.654]], "relaxed_in": "r²SCAN", "starting_structure": "a measured one from the Crystallography Open Database"}, "ground_state": {"method": "r²SCAN", "program": "our DFT code", "energy_above_hull_meV_per_atom": 0, "magnetic_order": "none"}, "notes_on_the_results": {"notes": ["The highest energy at which Ba 5p holds most of the states is −10.98 eV, and the next band begins 7.70 eV above that."]}, "run_times": {"this_property": ["Our DFT code, r²SCAN single point with density of states, 2 runs (6 atoms, 144 k-points, 1,352-point k-mesh for the density of states): 16 to 17 s each on 4 vCPUs (AMD EPYC).", "Of these, the runs added for the analysis of the shells (methods run: r²SCAN) used 64 vCPU-seconds.", "Of these, the runs added for the analysis of the band edges (methods run: r²SCAN) used 68 vCPU-seconds.", "A calculation may also rest on runs that weren't added for it."]}}